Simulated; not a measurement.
{"formula": "Ta2NiAl3", "space_group": "R-3m", "property": "Bader charges", "method": {"name": "r²SCAN, with Bader's analysis of the density", "program": "our DFT code", "known_error": "In our tests on over 100 crystals, our DFT code's and VASP's mean charges of an element differed by 0.01 e in the median, and by about 0.3 e at most, in perchlorates, where our DFT code's match a calculation with all the electrons."}, "notes": ["A Bader charge is not an oxidation state: in a salt it's usually smaller, and in an alloy it also counts how the atoms share the space.", "Our own script averages the atoms' charges, and gives any maximum of the density on a bond between two like atoms of a non-metal or metalloid to those atoms.", "Electrons between the atoms, as in an electride, count as an atom's unless the density has a maximum there.", "The values leave out spin–orbit coupling."], "values": {"mean_charges_e": {"Ta": 0.29, "Ni": -3.54, "Al": 0.99}, "mean_basin_volumes_Å3": {"Ta": 18.0, "Ni": 24.1, "Al": 9.2}}, "structure": {"cell": {"a": 5.078, "c": 11.777}, "sites": [["Ta", "6c", 0, 0, 0.3776], ["Ni", "3a", 0, 0, 0], ["Al", "9d", 0.5, 0, 0.5]], "relaxed_in": "r²SCAN", "starting_structure": "a calculated one, made by putting other elements into a structure from the Materials Project or the Crystallography Open Database and relaxing it with the learned potential PET-OMat"}, "ground_state": {"method": "r²SCAN", "program": "our DFT code", "energy_above_hull_meV_per_atom": 11, "magnetic_order": "none"}, "notes_on_the_results": {"notes": ["The remaining notes are on the crystal's structure and ground state.", "The crystal lies 11 meV per atom above another structure of this formula, one from Alexandria in space group P6_3/mmc."]}, "run_times": {"this_property": ["Our DFT code, r²SCAN single point with Bader charges (6 atoms, 10×10×10 k-mesh): 48 s on 4 vCPUs (AMD EPYC)."]}}